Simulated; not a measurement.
{"formula": "Ca2InRuO6", "space_group": "C2/m", "property": "relaxed structure and formation energy", "method": {"name": "r²SCAN", "program": "dft", "known_error": "On oxides and halides in our tests, it missed measured formation enthalpies by 0.07 eV per atom and volumes by 1% on average. Its competing phases and elements may have used any of our builds. Put on one zero, their energies agreed within 0.13 meV per atom in nine of ten, but about one magnetic run in fifty ended in another state."}, "notes": ["A learned potential took the relaxation's first steps, and DFT finished it. No distortion of lower symmetry was looked for, except any that an order of spins or orbitals brings, so the crystal may be unstable against one.", "The hull is built from a list of measured and predicted phases of these elements, in the same method. Most of those were relaxed by a learned potential and then loosely by DFT, which in a few left the potential's cell as it was.", "In our tests the cohesive energies of 22 transition metals missed by 0.4 eV per atom on average, and a compound carries its elements' errors in proportion.", "A label such as O1 counts that element's sites, in the structure's order.", "Our list of phases has no other structure of this formula, so none was compared.", "Its gap is called direct or indirect in the zone of the magnetic cell, which is twice as large as the crystal's primitive cell and folds its bands.", "The calculation leaves out spin–orbit coupling, which is strong on Ru, and can change or remove the moments, and with them the order and any gap.", "r²SCAN can choose the wrong magnetic order, or give one to a crystal that really has none."], "caution": "Some of these results are doubtful; see the notes after them.", "values": {"formation_energy_eV_per_atom": -2.204, "energy_above_hull_meV_per_atom": 28, "cohesive_energy_eV_per_atom": 5.2, "band_gap_eV": 1.21, "gap_is_direct": false, "least_direct_gap_eV": 1.36, "density_g_per_cm3": 5.3, "volume_Å3_per_atom": 12.29, "magnetic_order": "antiferromagnetic", "kind_of_order_is_decided_in_this_method": true, "net_moment_μB_per_formula_unit": 0.0, "dimensions_of_bonding": 3, "is_polar": false, "nearest_neighbours_Å": {"Ru–O": 1.95, "In–O": 2.13, "Ca–O": 2.31}, "neighbours": {"Ca": "7 O (5 at 2.31 to 2.40 and 2 at 2.89 Å) [2 more O at 3.16 Å]", "In": "6 O (4 at 2.13 and 2 at 2.17 Å) [InO₆ octahedron, angles 85 to 95°]", "Ru": "6 O (4 at 1.95 and 2 at 1.96 Å) [RuO₆ octahedron]", "O1": "1 Ru at 1.96 Å, 1 In at 2.17 Å and 3 Ca (1 at 2.31 and 2 at 2.89 Å)", "O2": "1 Ru at 1.95 Å, 1 In at 2.13 Å (Ru–O–In 152°) and 2 Ca at 2.39 and 2.40 Å"}, "shortest_distances_of_other_pairs_Å": {"Ca–Ru": 3.29, "Ca–In": 3.34, "Ca–Ca": 3.78, "In–Ru": 3.94}, "lowest_mixture_of_other_formulas": [{"formula": "Ca4Ru2O9", "space_group": "P2_1/c", "share_of_atoms": 0.75, "formation_energy_eV_per_atom": -2.36, "structure_is_by_analogy": true}, {"formula": "In2O3", "space_group": "Ia-3", "share_of_atoms": 0.25, "formation_energy_eV_per_atom": -1.851, "structure_is_from": "the Materials Project"}], "energy_above_that_mixture_meV_per_atom": 28}, "structure": {"cell": {"a": 9.55, "b": 5.582, "c": 5.591, "beta": 124.46}, "sites": [["Ca", "4i", 0.2475, 0, 0.725], ["In", "2a", 0, 0, 0], ["Ru", "2d", 0, 0.5, 0.5], ["O", "4i", 0.2659, 0, 0.1557], ["O", "8j", 0.0629, 0.2578, 0.3263]], "relaxed_in": "r²SCAN", "before_relaxation": {"source": "a calculated one, made by putting other elements into a structure from the Materials Project or the Crystallography Open Database and relaxing it with the learned potential PET-OMat", "space_group": "C2/m", "cell": {"a": 9.653, "b": 5.633, "c": 5.663, "beta": 124.55}, "sites": [["Ca", "4i", 0.247, 0, 0.7228], ["In", "2a", 0, 0, 0], ["Ru", "2d", 0, 0.5, 0.5], ["O", "4i", 0.2667, 0, 0.153], ["O", "8j", 0.0645, 0.258, 0.3292]]}}, "notes_on_the_results": {"notes": ["Through its 7 O, Ca shares edges with 4 Ca, 3 In and 3 Ru, and corners with 2 Ca, 1 In and 1 Ru. Through its 6 O, In shares edges with 6 Ca, and corners with 2 Ca and 6 Ru. Through its 6 O, Ru shares edges with 6 Ca, and corners with 2 Ca and 6 In.", "The formation energy is relative to fcc Ca, tetragonal In, hcp Ru and O₂ molecules.", "Without a U, the gap in r²SCAN of a compound with moments on an open d shell can be several times too narrow."]}, "run_times": {"relaxation_and_ground_state": ["r²SCAN single point, 3 runs (10 atoms, spin-polarised): from 6 s (4×4×4 k-mesh) to 30 s (384 k-points) on 4 vCPUs, summing to 50 s.", "r²SCAN single point (20 atoms, 192 k-points, spin-polarised): 4 s on one H100 GPU.", "r²SCAN relaxation, 2 runs (spin-polarised): 14 s (10 atoms, 144 k-points, 5 steps) and 22 s (20 atoms, 192 k-points, 4 steps) on 16 vCPUs (AMD EPYC).", "r²SCAN single point, 5 runs (10 atoms, light settings): from 9 s (144 k-points) to 18 s (6×6×6 k-mesh, spin-polarised) on 4 vCPUs (AMD EPYC), summing to 74 s.", "r²SCAN single point, 5 runs (20 atoms, spin-polarised, light settings): from 6 s (81 k-points) to 11 s (108 k-points) on 16 vCPUs (AMD EPYC), summing to 44 s.", "r²SCAN single point with band energies, 4 runs (20 atoms, 192 k-points, spin-polarised): from 15 s (bands at 34 k-points) to 27 s (bands at 146 k-points) on 16 vCPUs (AMD EPYC), summing to 73 s.", "Together these used 49 vCPU-minutes and 4 s of an H100."]}}